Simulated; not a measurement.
{"formula": "Rh2Si", "space_group": "Fm-3m", "property": "plasma frequency and Fermi velocity", "method": {"name": "r²SCAN", "program": "The DFT code and BoltzTraP2 26.3.1", "known_error": "In our tests on 28 metals, its plasma frequencies missed the measured ones by 13% in the median and were mostly too high, most of all in the magnets Fe and FeSn, at 1.7 and 2.6 times the measured."}, "notes": ["BoltzTraP2 interpolated the bands from 165 irreducible k-points. The sums over the Fermi surface are at 300 K, without spin–orbit coupling. The plasma frequency is Drude's, unscreened. All electrons are taken to have one mean free path λ, which isn't calculated. Correlations that make electrons heavier are left out."], "values": {"plasma_frequency_eV": 7.9, "rms_fermi_velocity_1e5_m_per_s": 7.86, "resistivity_times_mean_free_path_1e-16_ohm_m2": 6.37}, "structure": {"cell": {"a": 5.572}, "sites": [["Rh", "8c", 0.25, 0.25, 0.25], ["Si", "4a", 0, 0, 0]], "relaxed_in": "r²SCAN", "starting_structure": "a calculated one from the Alexandria database"}, "ground_state": {"method": "r²SCAN", "program": "dft", "energy_above_hull_meV_per_atom": 0, "magnetic_order": "none"}, "notes_on_the_results": {"notes": ["On their own k-mesh, these sums have 0.56 states per eV and atom at the Fermi level."]}, "run_times": {"this_property": ["r²SCAN single point with band energies, 3 runs (3 atoms, 1,024 k-points): from 3 s (bands at 72 k-points) to 6 s (bands at 320 k-points) on 4 vCPUs (Intel Xeon), summing to 13 s.", "BoltzTraP2, band interpolation and Boltzmann transport, 2 runs (3 atoms, 6 bands): 12 s (72 irreducible k-points) and 13 s (165 irreducible k-points) on 4 vCPUs (AMD EPYC).", "Together these used 2.5 vCPU-minutes."]}}